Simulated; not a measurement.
{"formula": "BaBi2Ga2O7", "space_group": "C2", "property": "infrared spectrum", "method": {"name": "r²SCAN, from the harmonic vibrations at Γ and the Born charges", "program": "dft", "known_error": "In our tests of r²SCAN on 200 measured infrared and Raman lines of 41 crystals, half of the frequencies were within 1.6% and nine in ten within 7%, soft ones worst, but no intensity was compared with a measurement."}, "notes": ["By symmetry, the optical modes are 16A + 17B, seen in both Raman and infrared spectra.", "Only a few kinds of bond are examined in naming a mode's motion, so it may also stretch others.", "The lines are at their harmonic, transverse frequencies. Stability away from Γ wasn't calculated. Intensities are areas, averaged over directions and for a mole of the formula as it's written. A relative one has the largest as 100. Brackets give the direction of the field that is absorbed. Only the main shares of the kinetic energy are given.", "r²SCAN can greatly overstate the polar distortion of a salt of Pb or Bi, and the frequencies and the static permittivity may then be well off.", "The values leave out spin–orbit coupling.", "The remaining notes are on the crystal's structure and ground state.", "With spin–orbit coupling a gap in r²SCAN is usually too narrow, so it needn't be nearer the real one than the gap without."], "values": {"infrared_active_lines": 33, "strongest_line_cm-1": 587, "its_intensity_km_per_mol": 1172, "total_intensity_km_per_mol": 7222, "highest_polar_longitudinal_frequency_cm-1": 774, "lines": [{"frequency_cm-1": 43, "symmetry": "B (⊥ b)", "relative_intensity": 0, "raman_active": true, "kinetic_energy": "Bi 65%, O 20%"}, {"frequency_cm-1": 51, "symmetry": "A (∥ b)", "relative_intensity": 0, "raman_active": true, "kinetic_energy": "Bi 67%, O 17%, Ga 15%"}, {"frequency_cm-1": 77, "symmetry": "A (∥ b)", "relative_intensity": 0, "raman_active": true, "kinetic_energy": "Bi 81%, O 16%"}, {"frequency_cm-1": 84, "symmetry": "B (⊥ b)", "relative_intensity": 0, "raman_active": true, "kinetic_energy": "Ba 60%, Bi 22%, O 16%"}, {"frequency_cm-1": 89, "symmetry": "A (∥ b)", "relative_intensity": 2, "raman_active": true, "kinetic_energy": "Ba 73%, Bi 21%"}, {"frequency_cm-1": 100, "symmetry": "B (⊥ b)", "relative_intensity": 17, "raman_active": true, "kinetic_energy": "O 49%, Ba 25%, Ga 19%"}, {"frequency_cm-1": 118, "symmetry": "B (⊥ b)", "relative_intensity": 10, "raman_active": true, "kinetic_energy": "Ba 72%"}, {"frequency_cm-1": 124, "symmetry": "A (∥ b)", "relative_intensity": 7, "raman_active": true, "kinetic_energy": "O 53%, Bi 21%, Ga 18%"}, {"frequency_cm-1": 131, "symmetry": "B (⊥ b)", "relative_intensity": 0, "raman_active": true, "kinetic_energy": "Ga 52%, Bi 32%, O 15%"}, {"frequency_cm-1": 153, "symmetry": "B (⊥ b)", "relative_intensity": 5, "raman_active": true, "kinetic_energy": "O 55%, Ga 25%, Bi 18%"}, {"frequency_cm-1": 172, "symmetry": "A (∥ b)", "relative_intensity": 4, "raman_active": true, "kinetic_energy": "O 54%, Ga 30%, Bi 16%", "motion": "bends Ga₂O₇ groups"}, {"frequency_cm-1": 190, "symmetry": "B (⊥ b)", "relative_intensity": 1, "raman_active": true, "kinetic_energy": "O 83%"}, {"frequency_cm-1": 200, "symmetry": "A (∥ b)", "relative_intensity": 3, "raman_active": true, "kinetic_energy": "O 53%, Ga 34%", "motion": "bends Ga₂O₇ groups"}, {"frequency_cm-1": 211, "symmetry": "B (⊥ b)", "relative_intensity": 3, "raman_active": true, "kinetic_energy": "O 85%"}, {"frequency_cm-1": 220, "symmetry": "A (∥ b)", "relative_intensity": 0, "raman_active": true, "kinetic_energy": "O 80%, Ga 17%", "motion": "bends Ga₂O₇ groups"}, {"frequency_cm-1": 236, "symmetry": "A (∥ b)", "relative_intensity": 4, "raman_active": true, "kinetic_energy": "O 54%, Ga 38%", "motion": "bends Ga₂O₇ groups"}, {"frequency_cm-1": 244, "symmetry": "A (∥ b)", "relative_intensity": 4, "raman_active": true, "kinetic_energy": "O 51%, Ga 47%", "motion": "bends Ga₂O₇ groups"}, {"frequency_cm-1": 252, "symmetry": "B (⊥ b)", "relative_intensity": 3, "raman_active": true, "kinetic_energy": "Ga 47%, O 42%", "motion": "bends Ga₂O₇ groups"}, {"frequency_cm-1": 258, "symmetry": "B (⊥ b)", "relative_intensity": 39, "raman_active": true, "kinetic_energy": "O 61%, Ga 37%", "motion": "bends Ga₂O₇ groups"}, {"frequency_cm-1": 357, "symmetry": "A (∥ b)", "relative_intensity": 39, "raman_active": true, "kinetic_energy": "O 67%, Ga 33%", "motion": "stretches Ga–O symmetrically"}, {"frequency_cm-1": 436, "symmetry": "B (⊥ b)", "relative_intensity": 66, "raman_active": true, "kinetic_energy": "O 85%", "motion": "bends Ga₂O₇ groups"}, {"frequency_cm-1": 445, "symmetry": "A (∥ b)", "relative_intensity": 1, "raman_active": true, "kinetic_energy": "O 85%", "motion": "bends Ga₂O₇ groups"}, {"frequency_cm-1": 466, "symmetry": "B (⊥ b)", "relative_intensity": 42, "raman_active": true, "kinetic_energy": "O 91%", "motion": "bends Ga₂O₇ groups"}, {"frequency_cm-1": 488, "symmetry": "A (∥ b)", "relative_intensity": 66, "raman_active": true, "kinetic_energy": "O 92%", "motion": "bends Ga₂O₇ groups"}, {"frequency_cm-1": 499, "symmetry": "B (⊥ b)", "relative_intensity": 57, "raman_active": true, "kinetic_energy": "O 90%", "motion": "bends Ga₂O₇ groups"}, {"frequency_cm-1": 558, "symmetry": "A (∥ b)", "relative_intensity": 14, "raman_active": true, "kinetic_energy": "O 90%", "motion": "bends Ga₂O₇ groups"}, {"frequency_cm-1": 584, "symmetry": "A (∥ b)", "relative_intensity": 2, "raman_active": true, "kinetic_energy": "O 85%, Ga 15%", "motion": "stretches Ga–O antisymmetrically"}, {"frequency_cm-1": 587, "symmetry": "B (⊥ b)", "relative_intensity": 100, "raman_active": true, "kinetic_energy": "O 85%, Ga 15%", "motion": "stretches Ga–O antisymmetrically"}, {"frequency_cm-1": 610, "symmetry": "B (⊥ b)", "relative_intensity": 14, "raman_active": true, "kinetic_energy": "O 89%", "motion": "stretches Ga–O antisymmetrically"}, {"frequency_cm-1": 618, "symmetry": "A (∥ b)", "relative_intensity": 62, "raman_active": true, "kinetic_energy": "O 89%", "motion": "stretches Ga–O antisymmetrically"}, {"frequency_cm-1": 675, "symmetry": "B (⊥ b)", "relative_intensity": 7, "raman_active": true, "kinetic_energy": "O 95%", "motion": "stretches Ga–O"}, {"frequency_cm-1": 687, "symmetry": "A (∥ b)", "relative_intensity": 22, "raman_active": true, "kinetic_energy": "O 97%", "motion": "stretches Ga–O"}, {"frequency_cm-1": 759, "symmetry": "B (⊥ b)", "relative_intensity": 20, "raman_active": true, "kinetic_energy": "O 95%", "motion": "stretches Ga–O antisymmetrically"}]}, "structure": {"cell": {"a": 9.858, "b": 5.453, "c": 8.574, "beta": 111.51}, "sites": [["Ba", "2a", 0, 0, 0], ["Bi", "4c", 0.2115, 0.9691, 0.6447], ["Ga", "4c", 0.0586, 0.5046, 0.719], ["O", "2b", 0, 0.6159, 0.5], ["O", "4c", 0.0827, 0.1714, 0.7436], ["O", "4c", 0.0816, 0.5966, 0.198], ["O", "4c", 0.2275, 0.6848, 0.8127]], "relaxed_in": "r²SCAN", "starting_structure": "a calculated one from the Alexandria database"}, "ground_state": {"method": "r²SCAN", "program": "dft", "energy_above_hull_meV_per_atom": 41, "magnetic_order": "none"}, "notes_on_the_results": {"notes": ["The Born charges, as means over directions and each element's atoms, are 2.86 for Ba, 2.97 for Bi, 2.74 for Ga and −2.04 for O. A line's dipole needn't follow from the mean Born charges, since their principal values run from 2.03 to 3.94 for Bi, from 2.00 to 3.24 for Ga and from −3.32 to −1.09 for O.", "The remaining notes are on the crystal's structure and ground state.", "Without spin–orbit coupling, a wide gap in r²SCAN of an oxide of Bi is typically within about 10% of the measured edge of absorption."]}, "run_times": {"this_property": ["r²SCAN DFPT Γ-point phonons, permittivity and Born charges with their ground state (12 atoms, 48 k-points, further k-points of its own for the field's response): 25 s on 16 vCPUs (AMD EPYC)."]}}